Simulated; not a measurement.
{"formula": "CrN", "space_group": "Cmcm", "property": "altermagnetism and spin splitting", "method": {"name": "r²SCAN", "program": "dft", "known_error": "Its classing of a given order agreed with a second analysis for all 137 antiferromagnets in our tests, so it is as sure as the calculated order and structure."}, "notes": ["These values belong to the calculated collinear order, which may well not be the real one, and another order would have others.", "The remaining notes are on the crystal's structure and ground state.", "The crystal's structure is within 0.1 Å of space group P6_3/mmc.", "r²SCAN can choose the wrong magnetic order, or give one to a crystal that really has none."], "caution": "The crystal's structure or ground state is in some doubt; see the notes after the results.", "values": {"is_altermagnet": false, "largest_spin_moment_within_a_sphere_μB": 2.19, "best_other_order_less_best_altermagnet_meV_per_magnetic_atom": -214}, "measured": ["Measured on CrN (phase not stated): ordered moment 2.4 μB (for Cr, 77 K).", "Measured on CrN (phase not stated): ordered moment 2.36 μB (for Cr, 4.2 K, low-temperature distorted phase, neutron diffraction)."], "structure": {"cell": {"a": 2.844, "b": 4.992, "c": 4.983}, "sites": [["Cr", "4a", 0, 0, 0], ["N", "4c", 0, 0.3297, 0.25]], "relaxed_in": "r²SCAN", "starting_structure": "a calculated one from the Open Quantum Materials Database"}, "ground_state": {"method": "r²SCAN", "program": "dft", "energy_above_hull_meV_per_atom": 22, "magnetic_order": "antiferromagnetic"}, "notes_on_the_results": {"notes": ["In the calculated order, spins are opposed in all of the Cr–Cr pairs at 2.49 Å and in all at 2.84 Å. The real crystal's pattern can be another.", "It isn't an altermagnet, since a translation takes one spin's atoms to the other's, which makes the two spins' bands the same at every k-point. Of the orders that were searched, the best altermagnet lies 214 meV per Cr higher. That compares the best order of each sort on the structure and k-points of the search's rougher runs, and so leaves out what each gains by relaxing.", "The remaining notes are on the crystal's structure and ground state.", "The crystal's relaxation began in space group Pnma with 8 atoms in the primitive cell, and ended within 0.03 Å of the higher symmetry of space group Cmcm.", "The crystal lies 22 meV per atom above another structure of this formula, a measured one (COD 9016422) in space group Fm-3m.", "In its magnetic order, a distortion shifts atoms by up to 0.06 Å, which is averaged out in the structure that is given.", "Without a U, the gap in r²SCAN of a compound with moments on an open d shell can be several times too narrow."]}}